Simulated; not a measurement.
{"material": "amorphous SiO₂/largely crystalline HfO₂ with an oxide layer of 75% V and 25% Ca", "family": "dipole layers between amorphous silica and largely crystalline hafnia", "design": {"dopant": "Ca", "codopant": "V", "share": 75}, "added_cations_1e14_per_cm2": {"Ca": 1.81, "V": 5.44}, "method": "Learned potentials made this structure. NEP89 quenched the two films, and PET-MAD relaxed them, and then, with every mass set to 25 u, melted the middle of the stack at 5000 K, held it at 3200 K for 4.5 ps, cooled it to 1400 K in 9 ps and then to 100 K, and relaxed it. r²SCAN at 500 eV (PAW, Γ point, dipole correction) then relaxed it for up to 12 steps, towards 0.12 eV/Å. Atoms tagged 0 stayed where the potentials put them, and those tagged 2 moved as one body. The undoped stacks' and crystalline oxides' values were calculated beforehand in the DFT code, with the same PAW files. A threshold shift is the vacuum step of a blank, which is the same stack with a layer of HfO₂, less this stack's.", "check_against_measurements": "This method missed its check: for six elements, differences between mean shifts were 0.32 V off, where 0.25 was allowed and predicting no change gives 0.44. That supports a large change's direction, and not its size. The other quantities are unchecked. No measured shift was compared for Ca. No measured shift was compared for V.", "limits": "There is no silicon channel, gate metal or fixed charge, and the layer was put at the interface by hand. The potentials have no explicit long-range electrostatics. PET-MAD's energies favour large dipoles more than r²SCAN's do, so it probably exaggerates differences between layers. The slab's free faces can set its gap. The melt's height is fixed by an assumed volume for each oxide, which the added thickness mostly repeats.", "note": "This is one small glass. Its step scatters from glass to glass by 0.6 to 1.2 V, depending on the layer, so only the mean of many is a prediction. A state's shares are as the DFT code divides it among the atoms, and another division would give other shares.", "zero_of_the_shifts": "The blank only adds HfO₂ to HfO₂, which should shift nothing, yet its vacuum step lies 0.26 ± 0.05 V from that of the stack with no layer, for an unknown cause. So the zero of these shifts is unsure by about that much, and those from the blank were mostly more negative than the measured ones.", "threshold_shift_of_all_cells_V": {"mean": -0.392, "standard_error": 0.072, "cells": 125, "mean_from_the_stack_with_no_layer": -0.116}, "r2SCAN": {"vacuum_step_hafnia_less_silica_eV": -1.001, "slab_gap_eV": 1.796, "highest_filled_state_shares": {"O": 0.94, "Si": 0.0, "Hf": 0.04, "V": 0.01, "Ca": 0.0}, "lowest_empty_state_shares": {"O": 0.27, "Si": 0.0, "Hf": 0.02, "V": 0.71, "Ca": 0.0}, "threshold_shift_V": -0.625, "largest_force_left_eV_per_angstrom": 0.286, "dopants": {"Ca": {"effective_coordination_number": 5.09, "oxygen_bond_angstrom": 2.426, "share_of_its_oxygens_on_Si": 0.1, "share_of_its_oxygens_on_Hf": 0.7}, "V": {"effective_coordination_number": 3.76, "oxygen_bond_angstrom": 1.727, "share_of_its_oxygens_on_Si": 0.13, "share_of_its_oxygens_on_Hf": 0.65}}, "Si_O_Si_bridges": 46, "oxygens_on_one_Si": 4, "O_O_bonds": 0}, "structure_from_the_learned_potentials": {"cell_angstrom": [10.5, 10.5, 30.0], "elements": "O O O Si O Si Si Si O O O O O O Si O Si Si O O O O O O Si O Si O O Si Si Si O Si O O O Si Si O O O O O O O O Si O O O Si O Si O O O O O O Si O Si O Si O Si O Si O Si O O O O O O O Hf O O O O O O Hf Hf Hf O Hf O Hf O O Hf O O O O O O O O O O Hf O O Hf O O O O Hf O Hf Hf O O O O Hf O Hf O O Hf O O O Hf Hf O O Hf Hf Hf Hf O Hf Hf O O Hf V O O O V Ca O V O O O O O V O V O O O O O V Ca O O", "tags": "1010001111111110011110001100010101011111001110111010111000000010011100001121121121221222111112221212112112221122111122222121122111112122222122211111111111111111111111111", "positions_angstrom": [[5.601, 7.69, 11.624], [4.009, 0.845, 6.004], [9.875, 0.274, 11.516], [4.506, 9.771, 6.118], [3.148, 3.468, 6.471], [2.521, 4.906, 7.067], [3.308, 5.023, 10.028], [8.926, 2.992, 9.479], [5.187, 1.449, 13.802], [9.968, 6.376, 11.526], [8.616, 2.154, 12.633], [7.483, 5.762, 15.685], [2.092, 5.745, 10.822], [7.694, 6.988, 13.166], [4.989, 2.481, 12.567], [4.399, 2.02, 8.364], [7.486, 9.611, 6.31], [3.88, 2.05, 9.967], [3.42, 2.91, 12.688], [2.73, 1.134, 10.753], [7.383, 9.73, 12.08], [7.993, 0.663, 6.168], [10.472, 0.589, 6.553], [8.596, 8.468, 5.896], [5.877, 9.276, 11.664], [7.412, 6.128, 10.682], [9.773, 7.464, 6.451], [3.448, 8.718, 5.407], [9.188, 4.302, 8.581], [2.395, 1.667, 12.299], [3.411, 1.947, 7.066], [8.425, 6.118, 11.973], [0.634, 7.739, 5.562], [10.011, 1.828, 11.859], [2.069, 1.305, 7.724], [2.731, 0.472, 13.33], [1.485, 7.319, 12.904], [8.945, 9.497, 11.775], [1.033, 6.83, 11.396], [7.619, 3.188, 10.423], [2.666, 6.396, 6.359], [0.243, 10.16, 8.949], [9.033, 8.69, 10.348], [3.114, 3.452, 10.164], [6.676, 0.743, 16.536], [9.349, 5.873, 6.379], [5.696, 9.784, 10.104], [4.201, 0.144, 13.965], [1.044, 8.018, 10.286], [8.902, 1.745, 8.447], [5.137, 1.921, 11.015], [9.834, 4.478, 7.092], [4.771, 5.461, 10.57], [7.685, 3.35, 12.059], [10.14, 2.72, 10.507], [1.863, 9.152, 7.247], [10.144, 7.732, 8.028], [6.03, 9.548, 5.537], [9.42, 3.087, 6.287], [0.948, 4.583, 7.241], [9.185, 1.55, 6.847], [3.348, 5.159, 8.424], [5.879, 6.627, 10.459], [7.209, 9.273, 7.873], [2.166, 7.961, 6.133], [6.21, 3.521, 12.696], [10.35, 8.641, 9.378], [8.503, 4.63, 12.544], [1.078, 0.036, 7.609], [4.611, 9.432, 7.716], [5.838, 8.989, 8.671], [5.655, 7.423, 9.059], [0.608, 2.556, 18.694], [9.912, 4.384, 17.026], [1.818, 4.315, 24.54], [8.344, 9.26, 16.981], [8.581, 5.215, 19.477], [4.257, 0.806, 24.59], [10.415, 8.916, 17.474], [8.56, 7.362, 20.667], [1.853, 2.568, 22.584], [6.27, 8.218, 15.821], [1.817, 0.815, 24.537], [7.07, 7.809, 24.541], [0.41, 4.29, 20.926], [5.695, 4.309, 23.067], [0.446, 4.312, 23.065], [8.363, 6.058, 24.165], [9.803, 9.614, 19.511], [9.749, 1.144, 19.452], [9.881, 7.044, 18.08], [10.306, 6.203, 20.08], [3.274, 0.303, 19.689], [4.26, 4.308, 24.591], [5.694, 0.807, 23.068], [9.508, 0.811, 24.593], [4.802, 5.836, 19.462], [1.855, 9.56, 22.583], [0.829, 0.976, 20.81], [9.51, 4.31, 24.59], [8.204, 2.425, 18.903], [1.638, 9.136, 18.325], [9.826, 2.563, 22.775], [3.225, 3.562, 18.625], [5.655, 1.978, 18.821], [8.361, 9.558, 24.166], [9.831, 9.563, 22.777], [4.578, 2.558, 22.777], [8.038, 9.254, 20.734], [3.363, 8.288, 20.524], [7.105, 6.06, 22.582], [9.829, 6.06, 22.772], [9.96, 0.65, 17.348], [4.862, 9.59, 19.97], [6.022, 7.954, 20.916], [6.763, 2.704, 17.336], [8.36, 2.56, 24.168], [4.58, 9.557, 22.775], [7.106, 9.554, 22.584], [7.069, 4.312, 24.538], [1.819, 7.809, 24.534], [6.845, 2.263, 20.44], [1.856, 6.057, 22.578], [1.915, 3.066, 20.378], [9.985, 6.585, 14.638], [4.58, 6.058, 22.775], [0.444, 0.813, 23.067], [5.727, 0.651, 21.029], [3.8, 5.758, 16.999], [8.405, 0.858, 20.912], [1.704, 9.528, 20.282], [3.147, 6.167, 20.605], [9.511, 7.808, 24.587], [3.235, 4.249, 21.129], [0.446, 7.809, 23.062], [5.698, 7.807, 23.068], [3.11, 6.057, 24.163], [3.11, 2.559, 24.166], [4.26, 7.807, 24.591], [6.808, 6.021, 20.237], [3.111, 9.556, 24.165], [7.103, 2.558, 22.585], [7.066, 0.808, 24.538], [8.458, 5.651, 17.474], [0.246, 7.867, 14.102], [5.203, 6.369, 14.363], [8.606, 2.383, 16.244], [6.6, 4.655, 18.026], [6.696, 8.722, 17.549], [3.895, 8.025, 16.115], [0.887, 2.124, 12.624], [8.358, 0.545, 16.143], [4.878, 9.643, 12.868], [6.93, 9.704, 19.142], [6.286, 4.195, 20.946], [3.986, 10.163, 15.469], [7.056, 7.226, 18.231], [4.458, 4.578, 17.898], [0.66, 7.837, 20.994], [10.397, 2.712, 16.997], [9.672, 8.756, 13.036], [0.732, 8.678, 15.595], [8.619, 0.153, 14.643], [4.947, 9.038, 17.948], [4.933, 3.297, 16.678], [6.693, 6.869, 14.658], [3.776, 1.346, 17.46], [1.688, 5.978, 19.39], [1.118, 2.542, 16.006]]}, "structure_after_r2SCAN": {"cell_angstrom": [10.5, 10.5, 30.0], "elements": "O O O Si O Si Si Si O O O O O O Si O Si Si O O O O O O Si O Si O O Si Si Si O Si O O O Si Si O O O O O O O O Si O O O Si O Si O O O O O O Si O Si O Si O Si O Si O Si O O O O O O O Hf O O O O O O Hf Hf Hf O Hf O Hf O O Hf O O O O O O O O O O Hf O O Hf O O O O Hf O Hf Hf O O O O Hf O Hf O O Hf O O O Hf Hf O O Hf Hf Hf Hf O Hf Hf O O Hf V O O O V Ca O V O O O O O V O V O O O O O V Ca O O", "tags": "1010001111111110011110001100010101011111001110111010111000000010011100001121121121221222111112221212112112221122111122222121122111112122222122211111111111111111111111111", "positions_angstrom": [[5.866, 7.585, 11.596], [4.009, 0.845, 6.004], [9.908, 0.298, 11.412], [4.506, 9.771, 6.118], [3.148, 3.468, 6.471], [2.521, 4.906, 7.067], [3.493, 4.976, 9.996], [8.985, 2.979, 9.476], [5.43, 1.386, 13.657], [10.223, 6.22, 11.221], [8.752, 2.202, 12.642], [8.218, 5.612, 15.341], [2.365, 5.78, 10.793], [8.182, 7.068, 12.849], [5.146, 2.486, 12.509], [4.399, 2.02, 8.364], [7.486, 9.611, 6.31], [3.963, 2.034, 9.97], [3.573, 2.864, 12.696], [2.871, 1.085, 10.781], [7.53, 9.686, 12.121], [7.993, 0.663, 6.168], [10.472, 0.589, 6.553], [8.596, 8.468, 5.896], [6.048, 9.186, 11.649], [7.604, 6.089, 10.427], [9.773, 7.464, 6.451], [3.448, 8.718, 5.407], [9.188, 4.302, 8.581], [2.552, 1.614, 12.333], [3.411, 1.947, 7.066], [8.675, 6.084, 11.66], [0.634, 7.739, 5.562], [10.122, 1.822, 11.842], [2.069, 1.305, 7.724], [2.937, 0.438, 13.374], [1.652, 7.204, 12.774], [9.087, 9.479, 11.772], [1.23, 6.799, 11.235], [7.68, 3.137, 10.415], [2.666, 6.396, 6.359], [0.243, 10.16, 8.949], [9.158, 8.603, 10.387], [3.197, 3.432, 10.185], [7.818, 0.894, 16.084], [9.349, 5.873, 6.379], [5.795, 9.748, 10.122], [4.449, 0.097, 13.893], [1.206, 8.038, 10.188], [8.902, 1.745, 8.447], [5.266, 1.958, 10.952], [9.834, 4.478, 7.092], [4.996, 5.348, 10.47], [7.8, 3.357, 12.03], [10.222, 2.73, 10.489], [1.863, 9.152, 7.247], [10.144, 7.732, 8.028], [6.03, 9.548, 5.537], [9.42, 3.087, 6.287], [0.948, 4.583, 7.241], [9.185, 1.55, 6.847], [3.348, 5.159, 8.424], [6.048, 6.567, 10.372], [7.209, 9.273, 7.873], [2.166, 7.961, 6.133], [6.338, 3.552, 12.678], [10.429, 8.625, 9.36], [8.644, 4.662, 12.377], [1.078, 0.036, 7.609], [4.611, 9.432, 7.716], [5.838, 8.989, 8.671], [5.655, 7.423, 9.059], [1.822, 2.653, 18.213], [11.115, 4.506, 16.5], [3.11, 4.35, 24.066], [9.479, 9.349, 16.48], [9.845, 5.321, 18.857], [5.549, 0.841, 24.116], [11.569, 9.039, 17.108], [9.833, 7.392, 20.179], [3.145, 2.603, 22.11], [7.229, 8.253, 15.486], [3.109, 0.85, 24.063], [8.362, 7.844, 24.067], [1.663, 4.326, 20.451], [6.987, 4.344, 22.593], [1.738, 4.347, 22.591], [9.655, 6.093, 23.691], [11.087, 9.681, 19.058], [10.996, 1.238, 19.012], [11.133, 7.158, 17.618], [11.544, 6.224, 19.568], [4.505, 0.324, 19.252], [5.552, 4.343, 24.117], [6.986, 0.842, 22.594], [10.8, 0.846, 24.119], [5.997, 5.889, 19.028], [3.147, 9.595, 22.109], [2.093, 1.014, 20.336], [10.802, 4.345, 24.116], [9.474, 2.526, 18.465], [2.894, 9.056, 17.808], [11.118, 2.598, 22.301], [4.462, 3.516, 18.228], [6.922, 2.084, 18.377], [9.653, 9.593, 23.692], [11.123, 9.598, 22.303], [5.87, 2.593, 22.303], [9.304, 9.274, 20.273], [4.61, 8.326, 20.083], [8.397, 6.096, 22.108], [11.121, 6.095, 22.298], [11.108, 0.738, 16.93], [6.12, 9.641, 19.593], [7.302, 7.998, 20.438], [7.989, 2.889, 16.913], [9.652, 2.595, 23.694], [5.872, 9.592, 22.301], [8.398, 9.589, 22.11], [8.361, 4.347, 24.064], [3.111, 7.844, 24.06], [8.117, 2.318, 19.978], [3.148, 6.092, 22.104], [3.186, 3.101, 19.91], [10.367, 6.874, 14.958], [5.872, 6.093, 22.301], [1.736, 0.848, 22.593], [6.985, 0.714, 20.566], [4.864, 5.761, 16.668], [9.66, 0.885, 20.445], [2.963, 9.549, 19.804], [4.349, 6.216, 20.185], [10.803, 7.843, 24.113], [4.47, 4.298, 20.69], [1.739, 7.844, 22.588], [6.99, 7.842, 22.594], [4.403, 6.092, 23.689], [4.402, 2.594, 23.692], [5.552, 7.842, 24.117], [8.059, 6.026, 19.674], [4.403, 9.591, 23.691], [8.395, 2.593, 22.111], [8.359, 0.844, 24.064], [9.696, 5.847, 16.833], [0.64, 7.97, 13.982], [5.857, 6.36, 14.239], [9.791, 2.491, 15.814], [7.791, 4.762, 17.708], [7.86, 8.811, 17.103], [4.665, 8.093, 16.221], [1.026, 2.046, 12.586], [9.494, 0.663, 15.738], [4.997, 9.529, 12.804], [8.184, 9.758, 18.696], [7.567, 4.243, 20.475], [4.501, 10.173, 15.419], [8.27, 7.316, 17.749], [5.635, 4.622, 17.511], [1.935, 7.855, 20.513], [11.565, 2.828, 16.547], [10.009, 8.776, 12.941], [1.569, 8.868, 15.097], [9.774, 0.351, 14.221], [6.137, 9.202, 17.586], [6.148, 3.416, 16.254], [7.38, 6.791, 14.437], [5.075, 1.368, 17.055], [2.949, 6.014, 18.9], [2.245, 2.616, 15.523]]}, "run_times": ["melt and quench of 2 cells with the learned potential PET-MAD, 64 runs (169 atoms): 3,159 to 12,857 s each on 4 vCPUs (AMD EPYC, Intel Xeon).", "r²SCAN relaxation, 128 runs (169 atoms): 112 to 1,063 s each on 16 vCPUs (AMD EPYC, Intel Xeon).", "HSE06 single point, 4 runs (169 atoms): 953 to 1,256 s each on 16 vCPUs (AMD EPYC, Intel Xeon)."]}